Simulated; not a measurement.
{"formula": "RhPSe", "space_group": "P2_13", "property": "point defect", "of": {"defect": "Sb on Se's site"}, "method": {"name": "HSE06 supercell at one k-point, with the atoms held where r²SCAN left them after a search in PBEsol, and corrected for its size", "program": "VASP 6.6.1, with our DFT code for the band gap and the permittivities, our DFT code for the step to the valence-band top, and pydefect 0.10.1 for the correction", "known_error": "Only two deep acceptors' levels were checked, which were 0.06 and 0.13 eV deeper than measured. Any check of this hybrid's levels against measurement, here or in the notes, used r²SCAN's step from the supercell's highest filled level to the valence-band top. None was repeated with the hybrid's own step, which is used here. That step is calculated in our DFT code, and is taken to be the same in VASP."}, "notes": ["Charges from +1 to −1 were calculated, in a supercell of 48 atoms whose images lie 10.1 Å apart. There, at one mean-value k-point, away from Γ, VASP relaxed eight defect structures with PBEsol, and then, with r²SCAN, the best at each charge that the defect held. A relaxation stops, often at its first step in the second functional, once it is predicted to gain under 4 meV more in the first or 8 meV in the second, and that gain is counted. One that runs out of steps may have up to 50 meV left. The size correction (after Kumagai and Oba) uses a static permittivity of 20.", "Only the nearest neighbours are listed, so longer bonds may be left out.", "The remaining notes are on the crystal's structure and ground state.", "A real form can lie above another if it is made at high pressure or temperature. DFT can also misrank two forms, as r²SCAN puts rutile above anatase, and hcp Co above bcc.", "The gap in r²SCAN is typically 20 to 30% too narrow, by our tests."], "caution": "Some of these results are doubtful; see the notes after them.", "structure": {"cell": {"a": 5.826}, "sites": [["Rh", "4a", 0.0138, 0.0138, 0.0138], ["P", "4a", 0.6135, 0.6135, 0.6135], ["Se", "4a", 0.3847, 0.3847, 0.3847]], "relaxed_in": "r²SCAN", "starting_structure": "a calculated one from the Materials Project"}, "values": {"host_band_gap_eV": 1.85, "stable_charges": [0, -1], "transition_levels": [{"charges": "0/-1", "above_valence_band_eV": null, "below_conduction_band_eV": null}]}, "ground_state": {"method": "r²SCAN", "program": "our DFT code", "energy_above_hull_meV_per_atom": 20, "magnetic_order": "none"}, "notes_on_the_results": {"notes": ["VASP then ran HSE06 on two of the defect's structures and on the perfect cell, with the atoms held. Those are the states that were stable in r²SCAN or might become so, and the hybrid hasn't tested any other charge. The valence-band top is the perfect cell's highest level, moved by HSE06's own step from its k-point to the true top, and the gap of 1.8 eV is HSE06's by our DFT code. The step from the perfect cell's highest filled level to the valence-band top is 0.36 eV, by two HSE06 runs in our DFT code on r²SCAN's structures: the perfect supercell at its one k-point, and the crystal's own cell on a k-mesh. Having only one k-point shifts that level, usually downwards through the exact exchange, and counting the step from it cancels that error.", "A carrier is widely spread in the hybrid. In so small a cell its exchange with itself and the size correction then make its level too deep, so that isn't settled. In our tests such acceptors came out 0.15 to 0.35 eV deeper than measured.", "As the Fermi level rises through the gap, the defect's charge goes from 0 to −1. (0/−1) isn't settled, and came out 0.20 eV above the valence-band top and 1.65 eV below the conduction-band bottom. No positive state was found to be stable in the gap.", "Counting from the valence-band top, the study from r²SCAN's energies, in the same gap, has (0/−1) shallow, about 0.013 eV from the valence-band top by a hydrogen-like model.", "At a charge of −1, it has 1 P at 2.44 Å and 3 Rh at 2.57 Å, where Se had 1 P at 2.31 Å and 3 Rh at 2.51 Å. At a charge of 0, with one unpaired electron, it has 1 P at 2.45 Å and 3 Rh at 2.58 Å, where Se had 1 P at 2.31 Å and 3 Rh at 2.51 Å.", "At a charge of 0 a carrier has a wide orbital, which in so small a cell gains up to 0.17 eV too much by exchange with itself, so it may be bound that much less.", "The remaining notes are on the crystal's structure and ground state.", "The crystal lies 20 meV per atom above another structure of this formula, one from Alexandria in space group Pca2_1."]}, "run_times": {"this_property": ["Our DFT code, r²SCAN single point (12 atoms, 54 k-points): 7 s on 4 vCPUs (AMD EPYC).", "Our DFT code, HSE06 single point with band energies (12 atoms, 5×5×5 k-mesh, bands at 3 k-points): 1.7 min on 16 vCPUs (AMD EPYC).", "Our DFT code, r²SCAN single point with band energies (12 atoms, 5×5×5 k-mesh, bands at 4 k-points): 11 s on 4 vCPUs (AMD EPYC).", "Our DFT code, r²SCAN DFPT Γ-point phonons, permittivity and Born charges with their ground state (12 atoms, 5×5×5 k-mesh, further k-points of its own for the field's response): 39 s on 16 vCPUs (AMD EPYC).", "pydefect, finite-size charge corrections, 8 runs: 2 s each on 4 vCPUs (AMD EPYC), summing to 16 s.", "Our DFT code, HSE06 single point of the perfect supercell for the step to the valence-band top (48 atoms, 1 k-point): 7 s on 16 vCPUs (Intel Xeon).", "Our DFT code, HSE06 single point with band edges for the step to the valence-band top (12 atoms, 125 k-points): 13 s on 16 vCPUs (Intel Xeon).", "Its runs, timed or not, include those on the perfect crystal, and the semilocal search for the defect's structures."]}}